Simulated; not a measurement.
{"property": "how strain changes a hop's barrier", "host": "germanium", "formula": "Ge", "defect": "an interstitial Mn", "symbol": "Mn_i", "method": "Plane-wave PAW DFT, in a supercell of 256 sites with one k-point away from Γ, Gaussian smearing of 0.01 eV and no symmetry, at 0 K and without vibrations, dispersion or spin–orbit coupling. The starts are the lowest form and the highest saddle of the lowest path for long-range travel that a search with elastic bands had found in r²SCAN, without strain and with an older build. r²SCAN relaxed the atoms to 0.005 eV/Å without strain, and to 0.01 at each strain of the series. The saddle, to twice those forces, came from a minimum-mode search that tested its curvature and order once but not its ends, and was mostly followed by relaxations across that mode and our own Newton steps along it. HSE06 and PBEsol each moved the atoms again, without strain. Each method has its own lattice and elastic constants, and its cutoff's middle is 570 eV in r²SCAN, 390 eV in HSE06 and 390 eV in PBEsol. Each relaxed cell was searched for lower electronic states, with an open shell's net spin held. A strained one starts from the unstrained structure and magnetic order, so another form may come lower under strain. Dipoles come from the stress less the perfect supercell's, averaged over the defect's own symmetry. Charged formation energies have Kumagai and Oba's correction, with r²SCAN's static permittivity and its slope in the strain. Their dipoles take the band edge's own slope, in place of the program's estimated offset. A barrier is a plain difference of energies.", "known_error": "This kind missed its check against measurements. The main methods missed five measured migration volumes, all small, by 93% of their mean size on average. Only one was in a host with a gap, germanium, where r²SCAN has the right sign but over twice the size. No saddle's anisotropy was checked. A migration volume can depend on the supercell's size, mostly in oxides and Ge. In r²SCAN a larger supercell changed 13 of 77 migration volumes by over 10% and 0.5 Å³, with a median of 19% among those. Ten of them were among the 32 in oxides, and two among the five in Ge.", "definitions": "Strain and stress are positive in tension. The conventional cell's a lies along x and its b in the plane of x and y, and tensors are listed as xx, yy, zz, yz, xz and xy. The elastic dipole is minus the formation energy's slope in the strain, with the atoms' chemical potentials fixed. The relaxation volume is that energy's slope in the pressure, where 1 Å³ is 6.24 meV/GPa. It's the crystal's change of volume at a fixed number of sites. An atom's listed neighbours are only its nearest, and may leave out bonds that are over about a tenth longer. A charged defect's values depend on where its electrons go, and have the Fermi level tied to the valence band's top unless they name the conduction band. Where a strain splits either edge, dipoles and slopes take its mean. Germanium's gap and conduction edge are taken at L, as in the real crystal, though a method can put Γ lower. The barrier is the saddle's energy over the lowest form's, which needn't lie beside it, and leaves out the defect's formation. The migration dipole is the saddle's less the mean over the lowest form's orientations, and a positive migration volume means that pressure raises the barrier. Under biaxial strain the crystal is a film on the named plane with a free face, and under uniaxial stress a bar along the named direction with free sides, both by linear elasticity. Slopes are for the printed orientation under each equivalent plane or direction. The series takes at each sign the one that lowers the energy most, as if the defect could turn, and does so for the form and the saddle separately, so it gives the easiest copy of this hop, which needn't be enough for long-range travel. The barrier's slopes hold only while a strain splits the lowest form's orientations by less than kT.", "notes": ["In this host relaxation volumes, and the slopes that follow from them, depend on the supercell's size. In r²SCAN a larger supercell changed 9 of 13 tested states' relaxation volumes in this host by 12 to 36%.", "This charge needn't be the stable one at a given Fermi level."], "host_crystal": {"space_group": "Fd-3m", "a_b_c_Å": {"r²SCAN": [5.676, 5.676, 5.676], "HSE06": [5.686, 5.686, 5.686], "PBEsol": [5.676, 5.676, 5.676]}, "volume_per_atom_Å3": {"r²SCAN": 22.86, "HSE06": 22.98, "PBEsol": 22.85}, "bulk_modulus_GPa": {"r²SCAN": 72, "HSE06": 72, "PBEsol": 68}, "elastic_constants_in_r²SCAN_GPa": {"C11": 127, "C12": 44, "C44": 68}, "band_gap_eV": {"r²SCAN": 0.43, "HSE06": 0.74, "PBEsol": 0.09}, "gap_under_pressure_meV_per_GPa": {"r²SCAN": 46.5, "HSE06": 50.6, "PBEsol": 44.1}}, "lowest_form": {"charge": 2, "net_spin_μB": 5, "structure_in_r²SCAN": {"point_group_within_0.04_Å": "-43m", "in_words": "One Mn lies between the sites, with 4 Ge at 2.57 Å and 6 Ge at 2.89 Å. The largest moments, in μB, are 4.00 on Mn.", "nearest_atoms_Å": ["Mn 0.00 0.00 0.00", "Ge 1.48 1.48 1.48", "Ge 1.48 -1.48 -1.48", "Ge -1.48 1.48 -1.48", "Ge -1.48 -1.48 1.48", "Ge 0.00 0.00 -2.89", "Ge 0.00 -2.89 0.00", "Ge 2.89 0.00 0.00", "Ge -2.89 0.00 0.00", "Ge 0.00 2.89 0.00", "Ge 0.00 0.00 2.89"]}, "Bader_charges_and_volumes_in_r²SCAN": "Mn +0.86 e and 12.8 Å³", "elastic_dipole_eV": {"r²SCAN": [7.3, 7.3, 7.3, 0.0, 0.0, 0.0], "HSE06": [7.6, 7.6, 7.6, 0.0, 0.0, 0.0], "PBEsol": [5.7, 5.7, 5.7, 0.0, 0.0, 0.0]}, "relaxation_volume_Å3": {"r²SCAN": 16.3, "HSE06": 17.0, "PBEsol": 13.3}, "relaxation_volume_with_the_Fermi_level_at_the_conduction_band_Å3": {"r²SCAN": 31.2, "HSE06": 33.2, "PBEsol": 27.5}}, "saddle": {"charge": 2, "net_spin_μB": 5, "structure_in_r²SCAN": {"point_group_within_0.04_Å": "-3m", "in_words": "One Mn lies between the sites, with 6 Ge at 2.51 Å. The largest moments, in μB, are 3.88 on Mn.", "nearest_atoms_Å": ["Mn 0.00 0.00 0.00", "Ge 2.27 0.75 0.75", "Ge -2.27 -0.75 -0.75", "Ge 0.75 2.27 -0.75", "Ge -0.75 0.75 -2.27", "Ge 0.75 -0.75 2.27", "Ge -0.75 -2.27 0.75"]}, "Bader_charges_and_volumes_in_r²SCAN": "Mn +0.76 e and 13.6 Å³", "elastic_dipole_eV": {"r²SCAN": [9.4, 9.4, 9.4, -0.3, 0.3, 0.3], "HSE06": [9.8, 9.8, 9.8, -0.8, 0.8, 0.8], "PBEsol": [8.0, 8.0, 8.0, 0.5, -0.5, -0.5]}, "relaxation_volume_Å3": {"r²SCAN": 21.1, "HSE06": 21.8, "PBEsol": 18.8}, "relaxation_volume_with_the_Fermi_level_at_the_conduction_band_Å3": {"r²SCAN": 36.0, "HSE06": 38.0, "PBEsol": 32.9}}, "hop": {"largest_moves_between_its_ends": "Mn by (-1.4, 1.4, 1.4) Å", "barrier_eV": {"r²SCAN": 0.5, "HSE06": 0.6, "PBEsol": 0.44}, "migration_dipole_eV": {"r²SCAN": [2.2, 2.2, 2.2, -0.3, 0.3, 0.3], "HSE06": [2.2, 2.2, 2.2, -0.8, 0.8, 0.8], "PBEsol": [2.3, 2.3, 2.3, 0.5, -0.5, -0.5]}, "migration_volume_Å3": {"r²SCAN": 4.9, "HSE06": 4.8, "PBEsol": 5.4}, "slopes_of_the_barrier": {"meV_per_%_of_biaxial_strain": {"(0 0 1), (0 1 0), (1 0 0)": {"r²SCAN": -28, "HSE06": -28, "PBEsol": -27}}, "meV_per_%_of_strain_under_uniaxial_stress": {"[1 1 0], [1 0 1], [0 1 -1]": {"r²SCAN": -17, "HSE06": -22, "PBEsol": -8}, "[1 -1 0], [1 0 -1], [0 1 1]": {"r²SCAN": -11, "HSE06": -5, "PBEsol": -18}}}, "classical_rates_with_an_assumed_prefactor_of_1e13_per_s": {"at_400_°C": {"log10_of_hops_per_s": {"r²SCAN": 9.3, "HSE06": 8.5, "PBEsol": 9.7}, "factor_at_1_GPa_of_pressure": {"r²SCAN": 0.59, "HSE06": 0.59, "PBEsol": 0.56}, "range_of_the_methods_in_decades": 1.2}}}, "agreement_of_the_methods": "Each of the defect's volumes and slopes has 3 methods. Of the 8 that aren't close to zero, they agree on every sign, and their range is a median 16% of the largest size.", "series_in_r²SCAN": {"hydrostatic_pressure": {"volume_change_%": [-1.5, 0.0, 1.5], "pressure_GPa": [1.12, 0.0, -1.04], "lowest_form": {"mean_distance_from_Mn_to_its_4_nearest_Ge_Å": [2.556, 2.566, 2.577]}, "saddle": {"mean_distance_from_Mn_to_its_6_nearest_Ge_Å": [2.498, 2.508, 2.519]}, "barrier_eV": [0.53, 0.497, 0.465]}, "biaxial_strain_on_(0 0 1)_unless_another_is_named": {"strain_%": [-2.0, -1.0, 0.0, 1.0, 2.0], "stress_GPa": [-3.03, -1.46, 0.0, 1.35, 2.51], "volume_change_per_unit_strain": 1.3, "lowest_form": {"mean_distance_from_Mn_to_its_4_nearest_Ge_Å": [2.549, 2.557, 2.566, 2.575, 2.584]}, "saddle": {"mean_distance_from_Mn_to_its_6_nearest_Ge_Å": [2.49, 2.499, 2.508, 2.517, 2.526]}, "barrier_eV": [0.553, 0.525, 0.497, 0.468, 0.44]}, "uniaxial_stress_along_[1 1 0]_unless_another_is_named": {"strain_%": [-1.0, 0.0, 1.0], "stress_GPa": [-1.41, 0.0, 1.33], "volume_change_per_unit_strain": 0.64, "lowest_form": {"mean_distance_from_Mn_to_its_4_nearest_Ge_Å": [2.562, 2.566, 2.57]}, "saddle": {"direction": ["[1 -1 0]", null, "[1 1 0]"], "mean_distance_from_Mn_to_its_6_nearest_Ge_Å": [2.507, 2.508, 2.516]}, "barrier_eV": [0.506, 0.497, 0.479]}}, "run_times": ["r²SCAN relaxation and search for lower states of the perfect supercell, in the DFT code (256 atoms): 295 s on 32 vCPUs (AMD EPYC).", "r²SCAN relaxation and search for lower states, in the DFT code (257 atoms): 755 s on 32 vCPUs (AMD EPYC).", "r²SCAN relaxations and searches for lower states under strain of the perfect supercell, in the DFT code, 4 runs (256 atoms): 535 to 1,111 s each on 32 vCPUs (AMD EPYC).", "r²SCAN relaxations and searches for lower states under strain, in the DFT code (257 atoms): 6,230 s on 32 vCPUs (AMD EPYC).", "r²SCAN saddle search and search for lower states, in the DFT code (257 atoms): 6,319 s on 32 vCPUs (AMD EPYC).", "r²SCAN saddle searches and searches for lower states under strain, in the DFT code (257 atoms): 7,168 s on 32 vCPUs (AMD EPYC).", "HSE06 relaxation and search for lower states of the perfect supercell, in the DFT code (256 atoms): 84 s on one H200.", "HSE06 relaxation and search for lower states, in the DFT code (257 atoms): 96 s on one H200.", "HSE06 saddle search and search for lower states, in the DFT code (257 atoms): 91 s on one H200.", "PBEsol relaxation and search for lower states of the perfect supercell, in the DFT code (256 atoms): 150 s on 32 vCPUs (AMD EPYC).", "PBEsol relaxation and search for lower states, in the DFT code (257 atoms): 395 s on 32 vCPUs (AMD EPYC).", "PBEsol saddle search and search for lower states, in the DFT code (257 atoms): 401 s on 32 vCPUs (AMD EPYC)."]}